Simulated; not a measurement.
{"formula": "AcCmN2", "space_group": "R-3m", "property": "electric field gradients and quadrupole couplings", "method": {"name": "r²SCAN", "program": "dft", "known_error": "In our tests on 74 crystals, none a known magnet or with a U, 83 quadrupole couplings lay typically 10% from the measured ones, but small ones can be far off, and in four salts with nearly degenerate d orbitals Fe's Mössbauer splittings were mostly 1.6 to 3 times too large."}, "notes": ["The gradients are for atoms at rest. Vzz is the tensor's principal value of largest size. A coupling is the size of eQVzz/h, for the isotope's tabulated quadrupole moment Q (Stone, IAEA, INDC(NDS)-0833, 2021).", "Spin–orbit coupling is left out, which can move the gradients at and beside Cm. In our tests it moved some heavy elements' by next to nothing, and Bi's in Bi₂Se₃ by over half.", "We haven't compared a gradient at Ac with measurement, so the known error doesn't cover it.", "The gradients are those of the magnetic state, whose order, uneven filling of the orbitals or slight distortion can give a site a gradient or an asymmetry that the structure's symmetry forbids. Where it makes a site's atoms differ, the largest is given. An NQR line leaves out the hyperfine field of that order, which would split it.", "The remaining notes are on the crystal's structure and ground state.", "Nearly all the compounds of Cm from which the hull is built are copies of like elements' compounds, so a missing competing phase is likelier than usual.", "r²SCAN can choose the wrong magnetic order in a metal."], "caution": "Some of these results are doubtful; see the notes after them.", "structure": {"cell": {"a": 3.727, "c": 18.411}, "sites": [["Ac", "3a", 0, 0, 0], ["Cm", "3b", 0, 0, 0.5], ["N", "6c", 0, 0, 0.2436]], "relaxed_in": "r²SCAN", "starting_structure": "a guess, made by putting other elements into another crystal's structure, with its cell estimated from like compounds, by learned potentials and a fit to DFT's volumes"}, "values": {"sites": {"Ac": {"Vzz_1e21_V_per_m2": -21.7, "asymmetry": 0.0}, "Cm": {"Vzz_1e21_V_per_m2": null}, "N": {"Vzz_1e21_V_per_m2": -0.11, "asymmetry": 0.0, "Vzz_axis": "along c", "isotope": "14N", "quadrupole_coupling_size_MHz": 0.057, "highest_NQR_line_MHz": 0.042}}}, "ground_state": {"method": "r²SCAN", "program": "dft", "energy_above_hull_meV_per_atom": 67, "magnetic_order": "ferromagnetic"}, "notes_on_the_results": {"notes": ["In 10²¹ V/m², Vzz comes out as +13.2 (asymmetry 0.00) at Cm. That isn't given as a value, since the f shell may be partly filled, and this calculation can't be relied on for which of its orbitals are filled.", "By Löwdin's projections, N's p orbital along the axis of Vzz holds 1.37 electrons, and the two across it 1.36 each on average. These counts move charge from anions to cations, so they compare only between sites with like neighbours, and to about 0.03 electron. In our tests an imbalance of under 0.2 electron followed the gradient poorly.", "At Ac, a coarser mesh of k-points may change the gradient by up to a quarter, or by 0.04 × 10²¹ V/m² where it is small.", "The remaining notes are on the crystal's structure and ground state.", "The ground state's bands, in r²SCAN, touch or overlap only slightly, and that functional can close a real gap."]}, "run_times": {"this_property": ["r²SCAN single point with electric field gradients, 2 runs (4 atoms, spin-polarised): 35 s (5,324 k-points) and 2.5 min (13,500 k-points) on 16 vCPUs.", "r²SCAN single point (4 atoms, 3,136 k-points, spin-polarised): 30 s on 16 vCPUs (Intel Xeon).", "Together these used 57 vCPU-minutes."]}}